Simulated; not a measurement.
{"formula": "TlInSe2", "space_group": "I4/mcm", "property": "relaxed structure and ground state", "method": {"name": "r²SCAN", "program": "VASP 6.6.1", "in_general": "The crystal is relaxed with density functional theory in VASP, a plane-wave PAW code, using r²SCAN, a meta-GGA functional, with spin. DFT starts from a learned potential's guess (PET-MAD or PET-OMat) where that lies near the starting structure, and from the starting structure too where the guess goes far. A few collinear magnetic orders are tried wherever a moment survives, and the relaxation keeps the starting symmetry unless such an order lowers it. All this is at 0 K, for perfectly ordered crystals, without zero-point energy, spin–orbit coupling, a Hubbard U or long-range dispersion forces. VASP gives the energies, forces and stresses, and our own optimiser moves the atoms and the cell, with the stress corrected for the finite cutoff.", "caveats": ["Spin–orbit coupling, which is left out, may narrow this gap. In our tests on 202 insulators with thallium, pooled over methods from PBE and r²SCAN to hybrids and G₀W₀, it took 0.15 eV off the gap in the median, and up to 1.0."]}, "values": {"volume_Å3_per_atom": 28.85, "density_g_per_cm3": 6.87, "formation_energy_eV_per_atom": -0.677, "cohesive_energy_eV_per_atom": 3.06, "band_gap_eV": 1.04, "least_direct_gap_eV": 1.04, "magnetic_order": "none"}, "structure": {"cell": {"a": 8.178, "c": 6.902}, "sites": [["Tl", "4a", 0, 0, 0.25], ["In", "4b", 0, 0.5, 0.25], ["Se", "8h", 0.1708, 0.6708, 0]], "relaxed_in": "r²SCAN", "starting_structure": "a measured one from the Crystallography Open Database", "before_relaxation": {"space_group": "I4/mcm", "cell": {"a": 8.064, "c": 6.833}, "sites": [["Tl", "4a", 0, 0, 0.25], ["In", "4b", 0, 0.5, 0.25], ["Se", "8h", 0.174, 0.674, 0]]}}, "measured": ["Measured at an unlisted temperature: a = 8.064 Å and c = 6.833 Å (Banys et al., Materials Letters 9, 269, 1990; COD 1537727). The relaxed volume is 3.9% larger. In the measured cell, the relaxed fractional coordinates put every atom within 0.04 Å of its measured place."], "notes_on_the_results": {"notes": ["Relaxed TlInSe₂: space group I4/mcm, 8 atoms in the primitive cell, 28.85 Å³ per atom, 6.87 g/cm³", "Neighbours: Tl has 2 Tl at 3.45 Å and 8 Se at 3.49 Å [TlSe₈ square antiprism]. In has 4 Se at 2.62 Å [InSe₄ tetrahedron, angles 98 to 116°]. Se has 2 In at 2.62 Å (82° apart) and 4 Tl at 3.49 Å. The shortest In–In distance is 3.45 Å.", "Formation energy: −0.677 eV per atom, from hcp Tl (space group P6_3/mmc), tetragonal In (space group I4/mmm) and trigonal Se (space group P3_121).", "Magnetism: no moments survive from a start with parallel spins.", "Band gap (r²SCAN): 1.04 eV, direct, at the zone-boundary point k = (1, 0, 0). Spin–orbit coupling, which is left out, may narrow this gap. In our tests on 202 insulators with thallium, pooled over methods from PBE and r²SCAN to hybrids and G₀W₀, it took 0.15 eV off the gap in the median, and up to 1.0. Here k is in the reciprocal axes of the conventional cell."]}, "run_times": {"this_calculation": ["VASP, r²SCAN single point (8 atoms, 3×3×3 k-mesh, spin-polarised, light settings): 91 s on 4 vCPUs (Intel Xeon).", "The learned potential PET-OMat, finite-difference Hessian to precondition DFT's relaxation, 2 runs (8 atoms): 9 to 10 s each on 4 vCPUs (AMD EPYC).", "VASP, r²SCAN relaxation (8 atoms, 3×3×3 k-mesh, 3 steps): 2.9 min on 4 vCPUs (Intel Xeon).", "VASP, r²SCAN relaxation (8 atoms, 5×5×5 k-mesh, 3 steps): 2.2 min on 16 vCPUs (AMD EPYC).", "VASP, r²SCAN single point with band energies (8 atoms, 45 k-points, bands at 39 k-points): 5.8 min on 4 vCPUs (AMD EPYC).", "Together these used 78 vCPU-minutes."]}}